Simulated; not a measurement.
{"formula": "Na3NiGa2O6", "space_group": "C2/m", "property": "orbital make-up of the electronic states", "method": {"name": "r²SCAN+U (U = 2.4 eV on Ni), with Löwdin's projections of the states", "program": "our DFT code", "known_error": "In our tests on eleven compounds of Cr to Ni, VASP's U, which acts on other orbitals than our DFT code's, gave the d states 1 to 9 points more of the valence edge, in one made the lowest empty state another band's, and moved the d states' centre up by up to 0.4 eV and the anion's p down by up to 0.6 in the five where those were compared, while another choice of orbitals often changes a share by 10 to 60% of itself."}, "notes": ["Our DFT code projects the states on free atoms' orbitals, made orthogonal by Löwdin's method, and our own script averages over energy, so counts and shares are approximate.", "A shell's centre is the mean energy of the middle 80% of its filled states, over all its element's atoms, and its marks are the means around their 10% and 90% points. Its count includes its share of the bonds, so a formally empty shell has one too.", "What a shell has below the lowest energy that is counted, as in the 2s bands of N, O and F, is left out, so its count can be short.", "Energies are from the valence-band top, and states are counted down to −12 eV, or −17 for Ga 4s. A shell may have gaps between its marks, so its centre is a mean and needn't be a level. Weight in a distant band can pull a mark far out, and the centre too.", "The U lowers the filled states of the shell that it acts on and raises the empty ones, so these figures depend on its size.", "The shares of the highest filled and the lowest empty state are means over any states that are degenerate with them. Those within 0.3 eV can differ, since a flatter band nearby can outweigh that state.", "The rest of the states lies in shells that aren't named, such as most elements' outer s, or in no orbital, as between the atoms. Most metals' empty p shells aren't projected on, so their neighbours' counts and shares take in part of that weight.", "The remaining notes are on the crystal's structure and ground state.", "In our tests on oxides, the gap in r²SCAN with a U missed measured ones by 0.5 eV on average, and was about as often too wide as too narrow.", "r²SCAN+U can choose the wrong magnetic order, or give one to a crystal that really has none."], "caution": "The crystal's structure or ground state is in some doubt; see the notes after the results.", "structure": {"cell": {"a": 5.071, "b": 9.015, "c": 5.528, "beta": 107}, "sites": [["Na", "2a", 0, 0, 0], ["Na", "4g", 0, 0.3353, 0], ["Ni", "2d", 0, 0.5, 0.5], ["Ga", "4h", 0, 0.1699, 0.5], ["O", "4i", 0.2427, 0, 0.6899], ["O", "8j", 0.238, 0.3321, 0.7017]], "relaxed_in": "r²SCAN+U (U = 2.4 eV on Ni)", "starting_structure": "a calculated one from the Alexandria database"}, "values": {"filled_shells": {"Ni 3d": {"electrons_per_atom": 8.1, "centre_eV": -3.3, "lower_mark_eV": -5.3, "upper_mark_eV": -1.3}, "Ga 4s": {"electrons_per_atom": 0.5, "centre_eV": -5.78, "lower_mark_eV": -6.5, "upper_mark_eV": -3.4}, "Ga 4p": {"electrons_per_atom": 0.7, "centre_eV": -3.9, "lower_mark_eV": -5.2, "upper_mark_eV": -1.9}, "O 2p": {"electrons_per_atom": 5.1, "centre_eV": -2.68, "lower_mark_eV": -5.3, "upper_mark_eV": -1.0}}, "shares_within_0.3_eV_of_the_valence_band_top_percent": {"O 2p": 74, "Ni 3d": 22, "Ga 4p": 1, "the rest": 3}, "shares_within_0.3_eV_of_the_conduction_band_bottom_percent": {"O 2p": 56, "Ni 3d": 39, "Ga 4p": 1, "the rest": 4}, "shares_of_the_highest_filled_state_percent": {"O 2p": 74, "Ni 3d": 23, "the rest": 2}, "shares_of_the_lowest_empty_state_percent": {"O 2p": 54, "Ni 3d": 39, "Ga 4p": 2, "the rest": 5}}, "ground_state": {"method": "r²SCAN+U", "program": "our DFT code", "energy_above_hull_meV_per_atom": 18, "magnetic_order": "antiferromagnetic"}, "notes_on_the_results": {"notes": ["The remaining notes are on the crystal's structure and ground state.", "The electrons with a U may settle in several states, and this is the lowest that a search found in this cell."]}, "run_times": {"this_property": ["Our DFT code, r²SCAN+U single point with density of states (24 atoms, 144 k-points, 847-point k-mesh for the density of states, spin-polarised): 8.0 min on 16 vCPUs (Intel Xeon)."]}}